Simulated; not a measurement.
{"formula": "CaCdSnO4", "space_group": "Imma", "property": "effective masses", "method": {"name": "r²SCAN without spin–orbit coupling or phonons, as the bare bands' conductivity masses, averaged over each edge's carriers at 300 K", "program": "The DFT code and BoltzTraP2 26.3.1", "known_error": "In our tests against HSE06 with spin–orbit coupling, r²SCAN's mean masses were 8% off for the electrons of 12 semiconductors and 13% off for the holes of nine, which were mostly too light."}, "notes": ["A carrier's mass is the harmonic mean over directions.", "The distance to the next band is the least at one k-point, among the states within 0.1 eV of the edge.", "Coordinates of k are in the reciprocal axes of the conventional cell.", "The remaining notes are on the crystal's structure and ground state.", "The gap of an oxide of Zn, Cd, In or tetravalent Sn in r²SCAN is often half the real one."], "structure": {"cell": {"a": 6.405, "b": 6.526, "c": 9.634}, "sites": [["Ca", "4e", 0, 0.25, 0.6128], ["Cd", "4a", 0, 0, 0], ["Sn", "4c", 0.25, 0.25, 0.25], ["O", "8h", 0, 0.0353, 0.2478], ["O", "8i", 0.2418, 0.25, 0.0382]], "relaxed_in": "r²SCAN", "starting_structure": "a calculated one from the Alexandria database"}, "values": {"electron_mass_mₑ": 0.34, "electron_masses_by_direction_mₑ": {"along a": 0.31, "along c": 0.35, "along b": 0.38}, "electron_density_of_states_mass_mₑ": 0.34, "effective_density_of_conduction_states_at_300_K_per_cm3": 5e+18, "conduction_bottom_at": "Γ", "distance_to_the_next_conduction_band_eV": 3.06, "hole_mass_mₑ": 2.4, "hole_masses_by_direction_mₑ": {"along b": 1.0, "along c": 7.0, "along a": 9.4}, "hole_density_of_states_mass_mₑ": 4.6, "effective_density_of_valence_states_at_300_K_per_cm3": 2.4e+20, "valence_top_at": "zone-boundary point k = (0.5, 0, 0.5)", "distance_to_the_next_valence_band_eV": 0.07}, "ground_state": {"method": "r²SCAN", "program": "dft", "energy_above_hull_meV_per_atom": 54, "magnetic_order": "none"}, "run_times": {"this_property": ["r²SCAN single point with band energies, 2 runs (14 atoms, 48 k-points): 20 s (bands at 48 k-points) and 24 s (bands at 68 k-points) on 4 vCPUs (Intel Xeon).", "r²SCAN single point with band energies, 4 runs (14 atoms, 48 k-points): from 7 s (bands at 320 k-points) to 15 s (bands at 266 k-points) on 16 vCPUs, summing to 45 s.", "BoltzTraP2, band interpolation and Boltzmann transport (14 atoms, 5 bands, 590 irreducible k-points): 22 s on 4 vCPUs (AMD EPYC).", "Together these used 16 vCPU-minutes."]}}